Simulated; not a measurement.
{"formula": "Bi", "space_group": "C2/m", "property": "a calculation that gave no result", "of": {"calculation": "the vibrations' shifts with pressure"}, "method": {"name": "the vibrations' shifts with pressure, for the crystal as relaxed in r²SCAN+rVV10", "program": "dft"}, "caution": "Some of these results are doubtful; see the notes after them.", "structure": {"cell": {"a": 6.79, "b": 6.233, "c": 3.318, "beta": 109.23}, "sites": [["Bi", "4i", 0.2411, 0, 0.1223]], "relaxed_in": "r²SCAN+rVV10", "starting_structure": "a calculated one from the Materials Project"}, "ground_state": {"method": "r²SCAN+rVV10", "program": "dft", "energy_above_hull_meV_per_atom": 66, "magnetic_order": "none"}, "notes_on_the_results": {"notes": ["No shifts with pressure are given, since the cell's shape doesn't follow smoothly.", "The remaining notes are on the crystal's structure and ground state.", "Started from a learned potential's guess instead, DFT relaxes the crystal into another form, with space group Pm-3m and 33.80 Å³ per atom, which is 13 meV per atom lower.", "Another structure of this formula, a measured one (COD 9009658) in space group R-3m, lies 66 meV per atom below the crystal."]}, "run_times": {"this_calculation": ["r²SCAN+rVV10 relaxation in a fixed cell, 9 runs (2 atoms, 3,564 k-points): from 9 s (1 step) to 22 s (4 steps) on 16 vCPUs (AMD EPYC), summing to 2.4 min."]}}